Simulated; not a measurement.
{"formula": "Ge4SbTe5", "space_group": "Immm", "property": "plasma frequency and Fermi velocity", "method": {"name": "r²SCAN+rVV10", "program": "The DFT code and BoltzTraP2 26.3.1", "known_error": "In our tests on 28 metals, its plasma frequencies missed the measured ones by 13% in the median and were mostly too high, most of all in the magnets Fe and FeSn, at 1.7 and 2.6 times the measured."}, "notes": ["BoltzTraP2 interpolated the bands from 6778 irreducible k-points. The sums over the Fermi surface are at 300 K, without spin–orbit coupling. The plasma frequency is Drude's, unscreened. All electrons are taken to have one mean free path λ, which isn't calculated. Correlations that make electrons heavier are left out."], "values": {"plasma_frequency_eV": 4.32, "rms_fermi_velocity_1e5_m_per_s": 6.8, "resistivity_times_mean_free_path_1e-16_ohm_m2": 20.1, "lowest_plasma_frequency_eV": 4.21, "highest_plasma_frequency_eV": 4.47, "resistivity_times_mean_free_path_along_best_axis_1e-16_ohm_m2": 18.9, "resistivity_times_mean_free_path_along_worst_axis_1e-16_ohm_m2": 22.2}, "structure": {"cell": {"a": 4.187, "b": 5.997, "c": 21.494}, "sites": [["Ge", "4i", 0, 0, 0.202], ["Ge", "4i", 0, 0, 0.3975], ["Sb", "2a", 0, 0, 0], ["Te", "2d", 0.5, 0, 0.5], ["Te", "4j", 0.5, 0, 0.1067], ["Te", "4j", 0.5, 0, 0.3016]], "relaxed_in": "r²SCAN+rVV10", "starting_structure": "a calculated one from the Alexandria database"}, "ground_state": {"method": "r²SCAN+rVV10", "program": "dft", "energy_above_hull_meV_per_atom": 96, "magnetic_order": "none"}, "notes_on_the_results": {"notes": ["The plasma frequency is 4.47 eV along c, 4.29 along b and 4.21 along a, with a root mean square of 4.32. On their own k-mesh, these sums have 0.42 states per eV and atom at the Fermi level.", "The resistivity times λ is 18.9 × 10⁻¹⁶ Ω m² along c, 19.7 along a and 22.2 along b, with a harmonic mean of 20.1."]}, "run_times": {"this_property": ["r²SCAN+rVV10 single point with band energies, 15 runs (10 atoms, 160 k-points): from 10 s (bands at 65 k-points) to 70 s (bands at 1,695 k-points) on 16 vCPUs (AMD EPYC), summing to 9.7 min.", "BoltzTraP2, band interpolation and Boltzmann transport, 5 runs (10 atoms): from 7 s (6 bands, 65 irreducible k-points) to 42 s (8 bands, 2,452 irreducible k-points) on 4 vCPUs, summing to 80 s.", "BoltzTraP2, band interpolation and Boltzmann transport (10 atoms, 8 bands, 6,778 irreducible k-points): 2.8 min on 32 vCPUs (AMD EPYC).", "Together these used 4.2 vCPU-hours."]}}